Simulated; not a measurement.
{"formula": "C11H13NO3S", "space_group": "P-1", "property": "refractive index and optical absorption", "method": {"name": "r²SCAN+rVV10 by independent particles, moved to HSE06's gap, without excitons, local fields, phonons or spin–orbit coupling", "program": "dft", "known_error": "In our tests on three crystals of molecules or rare-gas atoms the refractive index was 6 to 9% too high, partly because their relaxed cells are denser than the measured ones."}, "notes": ["Local fields, which are strong in a molecule or a molecular ion, would lower the index most along its bonds, and can halve the birefringence, though they hardly changed a carbonate's.", "The onsets rest on HSE06's gap, which is too narrow in such crystals, and leave out excitons, which lower a real edge and so take back much of that error, or reverse it. In our two tests, that gap lay 0.3 and 0.4 eV above the measured edge of absorption.", "The remaining notes are on the crystal's structure and ground state.", "In a crystal of molecules, the gap in r²SCAN+rVV10 was typically 35 to 45% narrower than by G₀W₀ in our tests."], "structure": {"cell": {"a": 6.579, "b": 7.368, "c": 11.702, "alpha": 85.15, "beta": 80.24, "gamma": 76.38}, "sites": [["C", "2i", 0.008, 0.4724, 0.3312], ["C", "2i", 0.0946, 0.5866, 0.8474], ["C", "2i", 0.091, 0.0441, 0.7661], ["C", "2i", 0.1023, 0.2946, 0.123], ["C", "2i", 0.1416, 0.4966, 0.743], ["C", "2i", 0.188, 0.794, 0.0995], ["C", "2i", 0.2039, 0.3491, 0.3033], ["C", "2i", 0.2511, 0.2607, 0.1984], ["C", "2i", 0.303, 0.8708, 0.596], ["C", "2i", 0.3542, 0.3137, 0.3898], ["C", "2i", 0.4218, 0.7152, 0.0941], ["H", "2i", 0.0271, 0.4547, 0.5886], ["H", "2i", 0.0029, 0.0275, 0.6081], ["H", "2i", 0.103, 0.6871, 0.0898], ["H", "2i", 0.1406, 0.2263, 0.0409], ["H", "2i", 0.1531, 0.9071, 0.0343], ["H", "2i", 0.2106, 0.5627, 0.9058], ["H", "2i", 0.2933, 0.4008, 0.7197], ["H", "2i", 0.2926, 0.2407, 0.4687], ["H", "2i", 0.4032, 0.165, 0.1766], ["H", "2i", 0.3851, 0.4435, 0.4148], ["H", "2i", 0.4507, 0.5996, 0.1583], ["H", "2i", 0.4882, 0.6629, 0.0081], ["H", "2i", 0.5035, 0.8213, 0.1102], ["O", "2i", 0.112, 0.8668, 0.2138], ["O", "2i", 0.2167, 0.0222, 0.833], ["O", "2i", 0.4497, 0.8031, 0.6611], ["N", "2i", 0.1286, 0.9846, 0.6527], ["S", "2i", 0.3171, 0.8272, 0.4569]], "relaxed_in": "r²SCAN+rVV10", "starting_structure": "a measured one from the Crystallography Open Database"}, "values": {"refractive_index_at_long_wavelengths": 1.74, "electronic_permittivity": 3.02, "refractive_index_at_589_nm": 1.77, "refractive_index_at_589_nm_by_polarisation": {"at 29° from b": 1.54, "at 33° from a": 1.84, "at 16° from c": 1.93}, "birefringence_at_long_wavelengths": 0.349, "birefringence_at_589_nm": 0.391, "abbe_number": 27, "onset_of_direct_absorption_at_1_per_μm_eV": 4.81, "onset_above_band_gap_eV": 0.22, "onset_of_direct_absorption_at_10_per_μm_eV": 4.93, "direct_absorption_at_589_nm_per_μm": 0, "efficiency_of_an_ideal_solar_cell_0.5_μm_thick_by_direct_absorption_percent": 0.0}, "ground_state": {"method": "r²SCAN+rVV10", "program": "dft", "energy_above_hull_meV_per_atom": 185, "magnetic_order": "none"}, "notes_on_the_results": {"notes": ["Every transition is moved up by 0.89 eV, which makes the least direct gap 4.62 eV, as in HSE06. The band gap in HSE06 is 4.59 eV, and without phonons nothing is absorbed between the two.", "The transition across r²SCAN+rVV10's least direct gap, at Γ, is forbidden or nearly so: its Kane energy 2|p|²/m is under 0.01 eV. The first transition at that point whose mean Kane energy is 1 eV or more lies 0.82 eV higher.", "Some polarisation reaches 1 per μm at 4.67 eV, and at 5.11 eV all of them do, a spread of 0.43 eV. The first polarisation lies at 29° from a and the last at 29° from a, 47° apart. In between, the strongest absorption falls back to 1.4 per μm, at 4.78 eV.", "Up to 12 eV, the mean ε₂, smoothed by 0.1 eV, has peaks of 2.9 at 5.3 eV, 4.8 at 6.0 eV, 1.0 at 7.3 eV and 1.9 at 9.0 eV.", "The remaining notes are on the crystal's structure and ground state.", "Its volume ends 13% smaller and its cell's b ends 7% shorter than in the measured structure from which it began. The calculation leaves out thermal and zero-point expansion."]}, "run_times": {"this_property": ["HSE06 single point with band energies (58 atoms, 12 k-points, bands at 7 k-points): 51 s on 16 vCPUs (Intel Xeon).", "r²SCAN+rVV10 single point with independent-particle optics (58 atoms, 32 k-points, 221 bands, k·p interpolation between the k-points): 59 s on 16 vCPUs (Intel Xeon).", "r²SCAN+rVV10 single point with independent-particle optics (58 atoms, 32 k-points, 1 k-point for the optics, 86 empty bands): 44 s on 16 vCPUs (Intel Xeon).", "Together these used 41 vCPU-minutes."]}}